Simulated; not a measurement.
{"formula": "HfAuZn3", "space_group": "Pnma", "property": "electric field gradients and quadrupole couplings", "method": {"name": "r²SCAN", "program": "dft", "known_error": "These runs use's own PAW data, which differ from the ground state's."}, "notes": ["The gradients are for atoms at rest. Vzz is the tensor's principal value of largest size. A coupling is the size of eQVzz/h, for the isotope's tabulated quadrupole moment Q (Stone, IAEA, INDC(NDS)-0833, 2021). A site's number counts its element's sites in the structure's order.", "Spin–orbit coupling is left out, which can move the gradients at and beside Hf and Au. In our tests it moved some heavy elements' by next to nothing, and Bi's in Bi₂Se₃ by over half."], "caution": "Some of these results are doubtful; see the notes after them.", "structure": {"cell": {"a": 8.866, "b": 3.143, "c": 11.981}, "sites": [["Hf", "4c", 0.1444, 0.25, 0.02], ["Au", "4c", 0.1251, 0.25, 0.636], ["Zn", "4c", 0.1081, 0.25, 0.4162], ["Zn", "4c", 0.377, 0.25, 0.3208], ["Zn", "4c", 0.3879, 0.25, 0.7302]], "relaxed_in": "r²SCAN", "starting_structure": "a calculated one from the Alexandria database"}, "values": {"sites": {"Hf": {"Vzz_1e21_V_per_m2": 20.8, "asymmetry": 0.73, "isotope": "177Hf", "quadrupole_coupling_size_MHz": 1695, "highest_NQR_line_MHz": 343}, "Au": {"Vzz_1e21_V_per_m2": 22.1, "asymmetry": 0.68, "Vzz_axis": "along b", "isotope": "197Au", "quadrupole_coupling_size_MHz": 293, "highest_NQR_line_MHz": 157}, "Zn1": {"Vzz_1e21_V_per_m2": -4.29, "asymmetry": 0.13, "isotope": "67Zn", "quadrupole_coupling_size_MHz": 12.6, "highest_NQR_line_MHz": 3.78}, "Zn2": {"Vzz_1e21_V_per_m2": -4.57, "asymmetry": 0.34, "isotope": "67Zn", "quadrupole_coupling_size_MHz": 13.5, "highest_NQR_line_MHz": 3.96}, "Zn3": {"Vzz_1e21_V_per_m2": -7.13, "asymmetry": 0.34, "isotope": "67Zn", "quadrupole_coupling_size_MHz": 21.0, "highest_NQR_line_MHz": 6.18}}}, "ground_state": {"method": "r²SCAN", "program": "dft", "energy_above_hull_meV_per_atom": 80, "magnetic_order": "none"}, "notes_on_the_results": {"notes": ["By Löwdin's projections in the DFT code, Au's d orbitals hold 9.71 electrons, and dxy + dx²−y² − (dxz + dyz)/2 − dz² is −0.03, with z along the axis of Vzz. These counts move charge from anions to cations, so they compare only between sites with like neighbours, and to about 0.03 electron. A positive imbalance makes Vzz more positive, but uneven p orbitals, which aren't counted, often outweigh it.", "The gradient at Au is less sure than the known error says. Those of linear gold(I) were 11 to 38% too small, and those of square-planar gold(III) up to 1.9 mm/s off, most of all where the measured one is near zero.", "At Hf, Zn1, Zn2 and Zn3, a coarser mesh of k-points may change the gradient by up to a quarter, or by 0.04 × 10²¹ V/m² where it is small."]}, "run_times": {"this_property": ["r²SCAN single point with electric field gradients (20 atoms, 560 k-points): 68 s on 16 vCPUs (Intel Xeon).", "r²SCAN single point with electric field gradients on a coarser k-mesh as a check (20 atoms, 264 k-points): 78 s on 4 vCPUs (Intel Xeon).", "r²SCAN single point (20 atoms, 264 k-points): 43 s on 16 vCPUs (Intel Xeon).", "Together these used 35 vCPU-minutes."]}}